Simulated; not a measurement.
{"formula": "SrBiCuS3", "space_group": "Pnma", "property": "spin–orbit splittings at the band edges", "method": {"name": "r²SCAN with spin–orbit coupling", "program": "dft", "known_error": "In our tests on 11 semiconductors with no atom heavier than tellurium, r²SCAN's split-off energies were typically 5% under the measured ones (in Carrier and Wei, arXiv:cond-mat/0403409), while its gaps are usually too narrow, and its spin splittings have had only one test against measurement (Sakano et al., arXiv:1205.3005)."}, "notes": ["The bands, and so the gap, were made self-consistent with spin–orbit coupling, with no atom moved.", "The crystal has an inversion, which with time reversal keeps every level twofold, so no band's spins are split.", "The remaining notes are on the crystal's structure and ground state.", "r²SCAN puts Cu's and Ag's filled d levels too high, so such a compound's gap is typically 0.6 to 1.1 eV too narrow, and can close.", "With spin–orbit coupling a gap in r²SCAN is usually too narrow, so it needn't be nearer the real one than the gap without."], "values": {"r²SCAN_gap_without_the_coupling_eV": 1.29, "r²SCAN_gap_with_the_coupling_eV": 0.76, "valence_top_at": "Γ", "conduction_bottom_at": "Γ", "valence_spin_splitting_meV": 0, "valence_spin_splitting_coefficient_α_eV_Å": 0, "conduction_spin_splitting_meV": 0, "conduction_spin_splitting_coefficient_α_eV_Å": 0}, "structure": {"cell": {"a": 11.722, "b": 4.022, "c": 11.429}, "sites": [["Sr", "4c", 0.1771, 0.25, 0.0048], ["Bi", "4c", 0.4824, 0.25, 0.8135], ["Cu", "4c", 0.2676, 0.25, 0.2831], ["S", "4c", 0.1261, 0.25, 0.443], ["S", "4c", 0.2869, 0.25, 0.6989], ["S", "4c", 0.4515, 0.25, 0.354]], "relaxed_in": "r²SCAN", "starting_structure": "a guess, made by putting other elements into another crystal's structure, and relaxing or resizing it with learned potentials"}, "ground_state": {"method": "r²SCAN", "program": "dft", "energy_above_hull_meV_per_atom": 0, "magnetic_order": "none"}, "notes_on_the_results": {"notes": ["Without the coupling, neither edge is a threefold level that lies clear of the other bands, so no split-off energy is given."]}, "run_times": {"this_property": ["r²SCAN+SOC single point with band energies (24 atoms, 20 k-points, with a search for the band edges over many further k-points): 36 s on 16 vCPUs (AMD EPYC)."]}}